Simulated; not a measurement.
{"formula": "Na4Nd3TmS8", "space_group": "R-3m", "property": "band gap", "method": {"name": "HSE06, without phonons or spin–orbit coupling", "program": "our DFT code", "known_error": "In our tests on six semiconductors with 4f electrons in the core, HSE06's gap was narrower than the measured one, mostly an edge of absorption, by 0.35 eV on average and by up to 0.6."}, "notes": ["Whether the gap is direct is left open, since the calculated cell is nearly 4 copies of a smaller one, whose bands it folds together.", "Real 4f levels can lie within the gap, and absorb light below it.", "The remaining notes are on the crystal's structure and ground state.", "Nd and Tm are calculated as trivalent, with their 4f electrons held in the core, so those moments and levels are left out. Their PAW files are pslibrary's, regenerated with an added f projector that was set by agreement with VASP.", "Tm's empty 4f level may really lie below the conduction band, and narrow the gap."], "values": {"band_gap_eV": 3.04, "gap_type": null, "least_direct_gap_eV": null}, "structure": {"cell": {"a": 8.144, "c": 19.919}, "sites": [["Na", "3a", 0, 0, 0], ["Na", "9e", 0.5, 0, 0], ["Nd", "9d", 0.5, 0, 0.5], ["Tm", "3b", 0, 0, 0.5], ["S", "6c", 0, 0, 0.2457], ["S", "18h", 0.1611, 0.8389, 0.5771]], "relaxed_in": "r²SCAN", "starting_structure": "a calculated one from the Alexandria database"}, "ground_state": {"method": "r²SCAN", "program": "our DFT code", "energy_above_hull_meV_per_atom": 8, "band_gap_eV": 2.51, "magnetic_order_without_4f_moments": "none"}, "run_times": {"this_property": ["Our DFT code, HSE06 single point with band energies (16 atoms, 3×3×3 k-mesh, bands at 3 k-points): 2.3 min on 16 vCPUs (Intel Xeon)."]}}